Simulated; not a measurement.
{"formula": "FeRh4AgGa2", "space_group": "P4/mmm", "property": "orbital make-up of the electronic states", "method": {"name": "r²SCAN, with Löwdin's projections of the states", "program": "our DFT code", "known_error": "In our tests on 61 crystals, our DFT code and VASP agreed within 0.05 eV on a centre and 1 point on a share nine times in ten, but another choice of orbitals often changes a share by 10 to 60% of itself, and typically moves a centre by 0.1 eV, or by 0.3 for an early metal's d and 0.7 for a metal's p."}, "notes": ["Our DFT code projects the states on free atoms' orbitals, made orthogonal by Löwdin's method, and our own script averages over energy, so counts and shares are approximate.", "A shell's centre is the mean energy of the middle 80% of its filled states, over all its element's atoms, and its marks are the means around their 10% and 90% points. Its count includes its share of the bonds, so a formally empty shell has one too.", "Energies are from the Fermi level, and states are counted down to −12 eV, or −17 for Ga 4s and Ga 4p. A shell may have gaps between its marks, so its centre is a mean and needn't be a level. Weight in a distant band can pull a mark far out, and the centre too.", "Densities of states are of both spins, and are converged to about 5%, except beside narrow peaks and in dips. Those at the Fermi level are averaged over about 0.1 eV, so beside a steep edge they take in its tail.", "The rest of the states lies in shells that aren't named, such as most elements' outer s, or in no orbital, as between the atoms. Most metals' empty p shells aren't projected on, so their neighbours' counts and shares take in part of that weight.", "The remaining notes are on the crystal's structure and ground state.", "r²SCAN puts the magnetic metals Cr, Fe and Co too low in energy beside many of their compounds, so one that has been made can seem unstable, most of all where that element is among its competing phases.", "r²SCAN can give a metal moments that are too large, or that the real one lacks, and can choose the wrong order."], "values": {"filled_shells": {"Fe 3d": {"electrons_per_atom": 6.3, "centre_eV": -3.85, "lower_mark_eV": -5.4, "upper_mark_eV": -1.5}, "Rh 4d": {"electrons_per_atom": 8.4, "centre_eV": -2.39, "lower_mark_eV": -5.0, "upper_mark_eV": -0.7}, "Ag 4d": {"electrons_per_atom": 9.7, "centre_eV": -4.71, "lower_mark_eV": -5.7, "upper_mark_eV": -2.0}, "Ga 4s": {"electrons_per_atom": 1.2, "centre_eV": -7.13, "lower_mark_eV": -8.7, "upper_mark_eV": -2.5}, "Ga 4p": {"electrons_per_atom": 2.2, "centre_eV": -3.78, "lower_mark_eV": -6.0, "upper_mark_eV": -1.2}}, "states_at_the_fermi_level_per_eV_per_atom": 0.34, "mean_states_per_eV_per_atom_in_ranges_from_the_fermi_level": {"−1.5 to 0 eV": 1.02, "−0.3 to 0 eV": 0.57, "0 to 0.3 eV": 0.27, "0 to 1.5 eV": 0.55}, "shares_at_the_fermi_level_percent": {"Rh 4d": 68, "Fe 3d": 9, "Ga 4p": 9, "Ag 4d": 6, "Ga 4s": 2, "the rest": 7}, "states_at_the_fermi_level_per_eV_per_atom_of_its_element": {"Fe 3d": 0.25, "Rh 4d": 0.47, "Ag 4d": 0.16, "Ga 4s": 0.022, "Ga 4p": 0.12}}, "structure": {"cell": {"a": 4.248, "c": 6.194}, "sites": [["Fe", "1a", 0, 0, 0], ["Rh", "4i", 0, 0.5, 0.2355], ["Ag", "1d", 0.5, 0.5, 0.5], ["Ga", "1b", 0, 0, 0.5], ["Ga", "1c", 0.5, 0.5, 0]], "relaxed_in": "r²SCAN", "starting_structure": "a calculated one from the Open Quantum Materials Database"}, "ground_state": {"method": "r²SCAN", "program": "our DFT code", "energy_above_hull_meV_per_atom": 65, "magnetic_order": "ferromagnetic"}, "notes_on_the_results": {"notes": ["Within 1.5 eV of the Fermi level the density of states, per eV and atom and averaged over about 0.1 eV, is highest (1.41) at −1.05 eV. Within 1.5 eV of the Fermi level it is lowest (0.21) at +0.45 eV."]}, "run_times": {"this_property": ["Our DFT code, r²SCAN single point with density of states (8 atoms, 486 k-points, 2,816-point k-mesh for the density of states, spin-polarised): 33 s on 16 vCPUs (AMD EPYC)."]}}